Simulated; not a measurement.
{"formula": "Ba3MnRu2O9", "space_group": "P-3m1", "property": "phonon spectrum", "method": {"name": "harmonic phonons by finite displacements in r²SCAN+U", "program": "The DFT code for the forces and phonopy 4.13 for the interpolation, with our own scripts for the force constants and sums", "known_error": "In our tests of r²SCAN on magnetic insulators, mostly with a U, the highest optical frequency at Γ, without any longitudinal shift, was typically 1% from the measured one and at worst 35% (17 crystals), and the entropy, which lacks the spins' part, up to 22% too low (4)."}, "notes": ["The force constants are from frozen waves at 4 distinct wavevectors, on a superlattice that is at least 11 Å across.", "The LO–TO splitting is from Born charges and ε∞ found by perturbation theory with PBEsol+U, on the crystal as relaxed in PBEsol+U, with a U of 3.9 eV on Mn and 3.5 eV on Ru, so the longitudinal modes and the highest frequency are less sure than the rest.", "The optical frequencies at Γ are without the shift of the longitudinal modes.", "The sums over the modes are given whether or not the crystal survives to each temperature, and leave out anharmonicity, thermal expansion and the spins' part.", "An instability between the calculated wavevectors could be missed, as could a weak one to a uniform strain.", "The Debye temperature is that of a Debye spectrum with the same mean frequency, and can lie far from the usual one, which rests on the sound waves.", "The dispersion's lines are in the reciprocal axes of the conventional cell, and run from Γ up to the wave that doubles the primitive cell. A point with * is interpolated, which is least sure for the lowest branches, and can make a real mode imaginary. At ζ = 0 the longitudinal modes have their shift for that direction.", "The remaining notes are on the crystal's structure and ground state.", "r²SCAN+U can choose the wrong magnetic order, or give one to a crystal that really has none."], "caution": "The crystal's structure or ground state is in some doubt; see the notes after the results.", "values": {"has_imaginary_modes": false, "highest_frequency_cm-1": 713, "optical_frequencies_at_gamma_cm-1": [105, 107, 107, 108, 111, 111, 140, 141, 141, 152, 165, 165, 170, 170, 184, 185, 185, 189, 247, 275, 275, 280, 280, 300, 326, 326, 332, 346, 346, 374, 374, 395, 396, 485, 485, 542, 542, 542, 585, 585, 695, 701], "highest_longitudinal_frequency_at_gamma_cm-1": 705, "frequencies_at_zone_boundary_cm-1": {"A": [65, 65, 73, 73, 102, 113, 121, 121, 121, 126, 126, 126, 149, 149, 159, 167, 167, 171, 198, 198, 208, 266, 281, 281, 296, 305, 305, 326, 326, 329, 329, 372, 377, 377, 408, 410, 472, 472, 550, 550, 586, 586, 654, 694, 713], "M": [84, 89, 91, 94, 95, 102, 103, 108, 112, 146, 153, 164, 164, 169, 184, 192, 192, 198, 205, 228, 234, 247, 254, 254, 291, 308, 321, 321, 333, 342, 351, 358, 362, 406, 412, 421, 464, 500, 505, 553, 583, 592, 674, 684, 686], "L": [94, 95, 97, 97, 98, 99, 105, 109, 138, 140, 142, 167, 169, 176, 176, 191, 193, 208, 216, 216, 218, 228, 239, 257, 307, 316, 316, 321, 329, 337, 345, 352, 362, 405, 409, 418, 476, 478, 526, 544, 584, 602, 654, 688, 689]}, "dispersion_cm-1": {"(ζ, 0, 0)": {"ζ = 0": [0, 0, 0, 105, 107, 107, 108, 111, 111, 140, 141, 146, 152, 165, 170, 170, 170, 184, 185, 189, 224, 247, 275, 275, 280, 281, 300, 326, 332, 346, 346, 372, 374, 395, 396, 399, 485, 536, 542, 542, 542, 585, 662, 695, 701], "ζ = 1/4*": [51, 54, 93, 97, 100, 103, 109, 110, 111, 144, 145, 152, 154, 168, 174, 177, 190, 195, 204, 208, 213, 249, 262, 262, 287, 294, 317, 324, 330, 344, 349, 367, 370, 400, 403, 411, 475, 511, 521, 547, 573, 585, 669, 689, 696], "ζ = 1/2": [84, 89, 91, 94, 95, 102, 103, 108, 112, 146, 153, 164, 164, 169, 184, 192, 192, 198, 205, 228, 234, 247, 254, 254, 291, 308, 321, 321, 333, 342, 351, 358, 362, 406, 412, 421, 464, 500, 505, 553, 583, 592, 674, 684, 686]}, "(ζ, ζ, 0)": {"ζ = 0": [0, 0, 0, 105, 107, 107, 108, 111, 111, 140, 141, 146, 152, 165, 170, 170, 170, 184, 185, 189, 224, 247, 275, 275, 280, 281, 300, 326, 332, 346, 346, 372, 374, 395, 396, 399, 485, 536, 542, 542, 542, 585, 662, 695, 701], "ζ = 1/3*": [88, 88, 92, 92, 94, 96, 110, 112, 112, 152, 157, 157, 176, 176, 186, 198, 199, 199, 209, 209, 220, 258, 258, 258, 291, 310, 310, 327, 342, 345, 345, 359, 359, 411, 411, 421, 467, 506, 506, 554, 554, 601, 680, 680, 687], "ζ = 1/2": [84, 89, 91, 94, 95, 102, 103, 108, 112, 146, 153, 164, 164, 169, 184, 192, 192, 198, 205, 228, 234, 247, 254, 254, 291, 308, 321, 321, 333, 342, 351, 358, 362, 406, 412, 421, 464, 500, 505, 553, 583, 592, 674, 684, 686]}, "(0, 0, ζ)": {"ζ = 0": [0, 0, 0, 105, 107, 107, 108, 111, 111, 141, 141, 147, 152, 165, 165, 170, 170, 184, 185, 185, 243, 247, 275, 275, 280, 280, 300, 326, 326, 346, 346, 374, 374, 391, 395, 396, 485, 485, 542, 542, 585, 585, 647, 701, 705], "ζ = 1/4*": [37, 37, 70, 93, 93, 106, 116, 118, 118, 137, 141, 141, 145, 145, 146, 173, 173, 191, 191, 198, 211, 262, 277, 277, 294, 294, 298, 325, 325, 339, 339, 376, 376, 378, 399, 409, 478, 478, 546, 546, 585, 585, 650, 697, 710], "ζ = 1/2": [65, 65, 73, 73, 102, 113, 121, 121, 121, 126, 126, 126, 149, 149, 159, 167, 167, 171, 198, 198, 208, 266, 281, 281, 296, 305, 305, 326, 326, 329, 329, 372, 377, 377, 408, 410, 472, 472, 550, 550, 586, 586, 654, 694, 713]}}, "density_of_states": {"bin_width_cm-1": 40, "percent_of_modes": [0, 2, 17, 8, 13, 8, 6, 6, 11, 4, 6, 2, 3, 3, 5, 0, 2, 4]}, "mean_frequency_cm-1": 295, "mean_frequency_by_element_cm-1": {"Ba": 110, "Mn": 184, "Ru": 254, "O": 378}, "debye_temperature_of_the_mean_frequency_K": 565, "widest_gap_cm-1": 44, "branch_groups": [{"branches": 36, "range_cm-1": [0, 421], "kinetic_energy_percent": {"O": 52, "Ba": 25, "Ru": 15}}, {"branches": 6, "range_cm-1": [464, 603], "kinetic_energy_percent": {"O": 93}}, {"branches": 3, "range_cm-1": [647, 713], "kinetic_energy_percent": {"O": 95}}], "zero_point_energy_meV_per_atom": 54.8, "vibrational_free_energy_meV_per_atom": {"50 K": 55, "100 K": 53, "200 K": 41, "298 K": 21, "600 K": -79, "1000 K": -268}, "vibrational_entropy_J_per_K_mol_atoms": {"50 K": 1.6, "100 K": 6.3, "200 K": 15.8, "298 K": 23.4, "600 K": 39.0, "1000 K": 51.3}, "isochoric_heat_capacity_J_per_K_mol_atoms": {"50 K": 3.9, "100 K": 10.0, "200 K": 17.3, "298 K": 20.6, "600 K": 23.6, "1000 K": 24.5}, "isochoric_specific_heat_at_298_K_J_per_g_K": 0.379, "mean_on_site_force_constant_N_per_m": {"Ba": 110, "Mn": 117, "Ru": 496, "O": 159}, "rms_displacement_along_one_axis_at_298_K_Å": {"Ba": 0.075, "Mn": 0.074, "Ru": 0.053, "O": 0.085}, "rms_displacement_along_one_axis_at_0_K_Å": {"Ba": 0.035, "Mn": 0.043, "Ru": 0.029, "O": 0.059}, "rms_displacement_by_axis_at_298_K_Å": {"Ba": {"c": 0.075, "perpendicular to c": 0.075}, "Mn": {"c": 0.073, "perpendicular to c": 0.075}, "Ru": {"c": 0.053, "perpendicular to c": 0.054}, "O": {"c": 0.085, "perpendicular to c": 0.085}}}, "structure": {"cell": {"a": 5.725, "c": 7.025}, "sites": [["Ba", "1a", 0, 0, 0], ["Ba", "2d", "1/3", "2/3", 0.3335], ["Mn", "1b", 0, 0, 0.5], ["Ru", "2d", "1/3", "2/3", 0.8316], ["O", "3e", 0.5, 0, 0], ["O", "6i", 0.1744, 0.8256, 0.6782]], "relaxed_in": "r²SCAN+U (U = 1.7 eV on Mn)", "starting_structure": "a calculated one from the Alexandria database"}, "ground_state": {"method": "r²SCAN+U", "program": "dft", "energy_above_hull_meV_per_atom": 0, "magnetic_order": "antiferromagnetic"}, "notes_on_the_results": {"notes": ["The zone's boundary is listed only where a wave doubles the cell. The softest mode there has 60% of its kinetic energy on Ba, 25% on Ru and 15% on O, and moves the atoms mostly perpendicular to c. Ba moves furthest.", "The forces are those of its calculated antiferromagnetic order at 0 K.", "The remaining notes are on the crystal's structure and ground state.", "The crystal has moments on Ru, which has no U, and in our tests on such compounds the gap in r²SCAN+U was typically a third of HSE06's.", "The ground state leaves out spin–orbit coupling, which is strong on Ru, and can change or remove the moments, and with them the order and any gap."]}, "run_times": {"this_property": ["r²SCAN+U single point, 53 runs (spin-polarised): from 19 s (30 atoms, 72 k-points) to 2.5 min (60 atoms, 36 k-points) on 16 vCPUs (Intel Xeon), summing to 71 min.", "PBEsol+U single point (30 atoms, 36 k-points, spin-polarised): 27 s on 4 vCPUs (Intel Xeon).", "PBEsol+U single point (30 atoms, 144 k-points, spin-polarised): 17 s on 16 vCPUs (Intel Xeon).", "PBEsol+U relaxation (30 atoms, 36 k-points, spin-polarised, 6 steps): 19 s on 16 vCPUs (Intel Xeon).", "PBEsol+U single point with band energies, 2 runs (30 atoms, 144 k-points, spin-polarised): 23 s (bands at 15 k-points) and 29 s (bands at 33 k-points) on 16 vCPUs (Intel Xeon).", "PBEsol+U DFPT permittivity and Born charges with their ground state (30 atoms, 72 k-points, further k-points of its own for the field's response, spin-polarised): 94 s on 16 vCPUs (Intel Xeon).", "phonopy, phonon spectrum and thermal properties from given force constants (15 atoms): 4 s on 4 vCPUs (AMD EPYC).", "phonopy, phonon density of states from given force constants (15 atoms): 3 s on 4 vCPUs (AMD EPYC).", "phonopy, phonon dispersion from given force constants (15 atoms): 2 s on 4 vCPUs (AMD EPYC).", "Together these used 20 vCPU-hours."]}}